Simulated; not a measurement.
{"formula": "Co2SiO4", "space_group": "Pnma", "property": "relaxed structure and ground state", "method": {"name": "revPBE", "program": "dft", "in_general": "The crystal is relaxed with density functional theory in a plane-wave PAW code, using revPBE, a GGA functional, with spin. DFT starts from a learned potential's guess (PET-MAD or PET-OMat) where that lies near the starting structure, and from the starting structure too where the guess goes far. A few collinear magnetic orders are tried wherever a moment survives, and the relaxation keeps the starting symmetry unless such an order lowers it. All this is at 0 K, for perfectly ordered crystals, without zero-point energy, spin–orbit coupling, a Hubbard U or long-range dispersion forces."}, "values": {"volume_Å3_per_atom": 10.98, "density_g_per_cm3": 4.54, "formation_energy_eV_per_atom": -1.393, "band_gap_eV": 0.27, "least_direct_gap_eV": 0.29, "magnetic_order": "antiferromagnetic", "net_spin_moment_μB_per_formula_unit": 0.0, "largest_atomic_spin_moment_μB": 2.48}, "structure": {"cell": {"a": 10.484, "b": 6.028, "c": 4.865}, "sites": [["Co", "4a", 0, 0, 0], ["Co", "4c", 0.2208, 0.25, 0.493], ["Si", "4c", 0.4047, 0.25, 0.9273], ["O", "4c", 0.0508, 0.25, 0.7154], ["O", "4c", 0.4081, 0.25, 0.265], ["O", "8d", 0.1648, 0.5315, 0.2814]], "relaxed_in": "revPBE", "starting_structure": "a measured one from the Crystallography Open Database", "before_relaxation": {"space_group": "Pnma", "cell": {"a": 10.3, "b": 6.003, "c": 4.782}, "sites": [["Co", "4a", 0, 0, 0], ["Co", "4c", 0.2235, 0.25, 0.4914], ["Si", "4c", 0.4051, 0.25, 0.9282], ["O", "4c", 0.0513, 0.25, 0.7156], ["O", "4c", 0.408, 0.25, 0.2671], ["O", "8d", 0.1642, 0.5336, 0.2817]]}}, "measured": ["Measured at 300 K: a = 10.300 Å, b = 6.003 Å and c = 4.782 Å (Sazonov et al., Acta Crystallographica B, 2008; COD 2104226). The relaxed volume is 4.0% larger. In the measured cell, the relaxed fractional coordinates put every atom within 0.03 Å of its measured place."], "notes_on_the_results": {"notes": ["Relaxed Co₂SiO₄: space group Pnma, 28 atoms in the primitive cell, 10.98 Å³ per atom, 4.54 g/cm³", "Neighbours: Co1 has 6 O (2 at 2.11, 2 at 2.12 and 2 at 2.21 Å) [CoO₆ octahedron, angles 74 to 106°]. Co2 has 6 O at 2.07 to 2.27 Å [CoO₆ octahedron, angles 71 to 110°]. Si has 4 O (1 at 1.64, 2 at 1.66 and 1 at 1.68 Å) [SiO₄ tetrahedron, angles 103 to 116°]. O1 has 1 Si at 1.68 Å and 3 Co (1 at 2.09 and 2 at 2.11 Å). O2 has 1 Si at 1.64 Å and 3 Co (2 at 2.12 and 1 at 2.26 Å). O3 has 1 Si at 1.66 Å and 3 Co (1 at 2.07, 1 at 2.21 and 1 at 2.27 Å). The shortest Co–Si distance is 2.76 Å, Co–Co 3.01 Å and Si–Si 3.68 Å.", "Formation energy: −1.393 eV per atom, from ferromagnetic hcp Co (space group P6_3/mmc), Si (space group Fd-3m) and O₂ molecules.", "Magnetism: antiferromagnetic, with no net moment. Spins are parallel out to 3.29 Å, and opposed in all of the Co1–Co2 pairs at 3.66 Å and in all at 3.70 Å. The spins form alternating (001) layers, 2.4 Å apart. The moments within atomic spheres, whose radii are about 0.4 of each atom's shortest bond and so grow with it, are Co1 ±2.48, Co2 ±2.46, O1 ±0.06, O2 ±0.11, O3 ±0.03 μB.", "This is the lowest state found from 38 collinear starts. On the structure relaxed from parallel spins, rougher runs with fewer k-points give the states these energies in meV per Co, by the share of pairs that are opposed: this order (none of Co1–Co1 at 3.03 Å, none of Co1–Co2 at 3.31 Å and all at 3.65 Å), −26; none of Co1–Co1 at 3.03 Å, all of Co1–Co2 at 3.31 Å and all at 3.65 Å, −20; none of Co1–Co1 at 3.03 Å, half of Co1–Co2 at 3.31 Å and all at 3.65 Å, −19.6; all of Co1–Co1 at 3.03 Å, half of Co1–Co2 at 3.31 Å and half at 3.65 Å, −7.5; parallel, 0. With each relaxed and with the full k-points, this state lies 27 meV per Co below parallel spins. The list leaves out further states, from −19.2 up.", "Band gap (revPBE): 0.27 eV, indirect, from the zone-boundary point k = (0.5, 0, 0) to the zone-boundary point k = (0, 0, 0.5). The least direct gap is 0.29 eV, at the zone-boundary point k = (0.5, 0, 0). Here k is in the reciprocal axes of the conventional cell."]}, "run_times": {"this_calculation": ["The learned potential PET-OMat, first guess at the structure, which DFT may not use (28 atoms): 12 s on 4 vCPUs (Intel Xeon).", "revPBE single point, 23 runs (28 atoms): from 19 s (40 k-points, light settings) to 5.1 min (40 k-points, spin-polarised, light settings) on 4 vCPUs, summing to 50 min.", "revPBE single point, 23 runs (spin-polarised): from 13 s to 2.9 min (both of those: 28 atoms, 40 k-points, light settings) on 16 vCPUs, summing to 20 min.", "revPBE relaxation, 4 runs (spin-polarised): from 2.4 min (28 atoms, 72 k-points, 6 steps) to 6.7 min (56 atoms, 32 k-points, 8 steps) on 16 vCPUs, summing to 18 min.", "revPBE single point with band energies, 2 runs (28 atoms, 128 k-points, spin-polarised): 43 s (bands at 41 k-points) and 70 s (bands at 148 k-points) on 16 vCPUs (AMD EPYC).", "Together these used 14 vCPU-hours."]}}